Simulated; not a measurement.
{"formula": "TmNi2B2C", "space_group": "I4/mmm", "property": "relaxed structure and ground state", "method": {"name": "MS2", "program": "VASP 6.6.1", "in_general": "The crystal is relaxed with density functional theory in VASP, a plane-wave PAW code, using MS2, a meta-GGA functional, with spin. DFT starts from a learned potential's guess (PET-MAD or PET-OMat) where that lies near the starting structure, and from the starting structure too where the guess goes far. A few collinear magnetic orders are tried wherever a moment survives, and the relaxation keeps the starting symmetry unless such an order lowers it. All this is at 0 K, for perfectly ordered crystals, without zero-point energy, spin–orbit coupling, a Hubbard U or long-range dispersion forces. VASP gives the energies, forces and stresses, and our own optimiser moves the atoms and the cell, with the stress corrected for the finite cutoff. In our tests, runs on one structure settled in states up to 0.17 eV per atom apart, and volumes were up to 8% too small.", "caveats": ["Holding 4f in the core can leave false steps in formation energy against La and Lu, which keep it in the valence. We haven't measured them in MS2. A frozen 4f shell overstates the lanthanides' contraction. In our r²SCAN tests against measured cells, insulators' volumes were typically 2% too large with Pr or Nd and 1 to 2% too small with Dy to Tm, against 0.5% too large with Y, La or Lu.", "Our PAW files hold the 4f electrons of Tm in the core, as those of a trivalent ion, so its 4f moments and levels are left out unless a method treats that shell by name."]}, "notes": ["Tm is calculated as trivalent, with its 4f electrons held in the core, so their moment and levels are left out.", "Holding 4f in the core can leave false steps in formation energy against La and Lu, which keep it in the valence. We haven't measured them in MS2. A frozen 4f shell overstates the lanthanides' contraction. In our r²SCAN tests against measured cells, insulators' volumes were typically 2% too large with Pr or Nd and 1 to 2% too small with Dy to Tm, against 0.5% too large with Y, La or Lu."], "values": {"volume_Å3_per_atom": 10.41, "density_g_per_cm3": 8.51, "formation_energy_eV_per_atom": -0.453, "band_gap_eV": 0.0, "magnetic_order_without_4f_moments": "none"}, "structure": {"cell": {"a": 3.449, "c": 10.497}, "sites": [["Tm", "2a", 0, 0, 0], ["Ni", "4d", 0, 0.5, 0.25], ["B", "4e", 0, 0, 0.3597], ["C", "2b", 0, 0, 0.5]], "relaxed_in": "MS2", "starting_structure": "a calculated one from the Materials Project", "before_relaxation": {"space_group": "I4/mmm", "cell": {"a": 3.493, "c": 10.482}, "sites": [["Tm", "2a", 0, 0, 0], ["Ni", "4d", 0, 0.5, 0.25], ["B", "4e", 0, 0, 0.358], ["C", "2b", 0, 0, 0.5]]}}, "notes_on_the_results": {"notes": ["Relaxed TmNi₂B₂C: space group I4/mmm, 6 atoms in the primitive cell, 10.41 Å³ per atom, 8.51 g/cm³", "Neighbours: Tm has 4 C at 2.44 Å, 8 B at 2.85 Å, 8 Ni at 3.14 Å and 4 Tm at 3.45 Å. Ni has 4 B at 2.07 Å, 4 Ni at 2.44 Å and 4 Tm at 3.14 Å [NiB₄ tetrahedron]. B has 1 C at 1.47 Å, 4 Ni at 2.07 Å and 4 Tm at 2.85 Å. C has 2 B at 1.47 Å (180° apart) and 4 Tm at 2.44 Å.", "Formation energy: −0.453 eV per atom, from hcp Tm (space group P6_3/mmc), ferromagnetic fcc Ni (space group Fm-3m), α-rhombohedral B (space group R-3m) and graphite (space group P6_3/mmc).", "Magnetism: no moments. No lower state came from starting with parallel or opposed spins. Tm's 4f moment is left out, since its 4f electrons are held in the core.", "Band gap (MS2): none, so it is a metal. The density of states at the Fermi level, averaged over about 0.1 eV, is 0.53 per eV per atom."]}, "run_times": {"this_calculation": ["VASP, MS2 single point, 12 runs: from 58 s (6 atoms, 392 k-points, light settings) to 12 min (12 atoms, 196 k-points, spin-polarised, light settings) on 4 vCPUs, summing to 63 min.", "The learned potential PET-OMat, finite-difference Hessian to precondition DFT's relaxation, 2 runs (6 atoms): 8 s each on 4 vCPUs.", "VASP, MS2 relaxation (6 atoms, 288 k-points, 4 steps): 5.6 min on 4 vCPUs (Intel Xeon).", "VASP, MS2 relaxation (6 atoms, 800 k-points, 3 steps): 3.9 min on 16 vCPUs (Intel Xeon).", "VASP, MS2 single point with band energies (6 atoms, 800 k-points, bands at 172 k-points): 2.3 min on 16 vCPUs (Intel Xeon).", "Together these used 6.3 vCPU-hours."]}}